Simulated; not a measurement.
{"formula": "NbNiRuZn", "space_group": "F-43m", "property": "Bader charges", "method": {"name": "r²SCAN, with Bader's analysis of the density", "program": "our DFT code", "known_error": "In our tests on over 100 crystals, our DFT code's and VASP's mean charges of an element differed by 0.01 e in the median, and by about 0.3 e at most, in perchlorates, where our DFT code's match a calculation with all the electrons."}, "notes": ["A Bader charge is not an oxidation state: in a salt it's usually smaller, and in an alloy it also counts how the atoms share the space.", "Our own script averages the atoms' charges, and gives any maximum of the density on a bond between two like atoms of a non-metal or metalloid to those atoms.", "Electrons between the atoms, as in an electride, count as an atom's unless the density has a maximum there."], "caution": "The crystal's structure or ground state is in some doubt; see the notes after the results.", "values": {"mean_charges_e": {"Nb": 1.23, "Ni": -0.42, "Ru": -0.96, "Zn": 0.15}, "mean_basin_volumes_Å3": {"Nb": 13.0, "Ni": 13.1, "Ru": 17.8, "Zn": 11.7}}, "structure": {"cell": {"a": 6.057}, "sites": [["Nb", "4a", 0, 0, 0], ["Ni", "4c", 0.25, 0.25, 0.25], ["Ru", "4d", 0.75, 0.75, 0.75], ["Zn", "4b", 0.5, 0.5, 0.5]], "relaxed_in": "r²SCAN", "starting_structure": "a calculated one from the Open Quantum Materials Database"}, "ground_state": {"method": "r²SCAN", "program": "our DFT code", "energy_above_hull_meV_per_atom": 72, "magnetic_order": "ferromagnetic"}, "notes_on_the_results": {"notes": ["The remaining notes are on the crystal's structure and ground state.", "DFT often gives a metal weak moments that the real one lacks, so this one's may not be real."]}, "run_times": {"this_property": ["Our DFT code, r²SCAN single point with Bader charges (4 atoms, 16×16×16 k-mesh, spin-polarised): 2.0 min on 4 vCPUs (Intel Xeon)."]}}